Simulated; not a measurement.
{"formula": "Au2Se3", "space_group": "C2/c", "property": "spin–orbit splittings at the band edges", "method": {"name": "r²SCAN with spin–orbit coupling", "program": "dft", "known_error": "In our tests on 11 semiconductors with no atom heavier than tellurium, r²SCAN's split-off energies were typically 5% under the measured ones (in Carrier and Wei, arXiv:cond-mat/0403409), while its gaps are usually too narrow, and its spin splittings have had only one test against measurement (Sakano et al., arXiv:1205.3005)."}, "notes": ["The bands, and so the gap, were made self-consistent with spin–orbit coupling, with no atom moved.", "The crystal has an inversion, which with time reversal keeps every level twofold, so no band's spins are split.", "Coordinates of k are in the reciprocal axes of the conventional cell."], "caution": "The crystal's structure or ground state is in some doubt; see the notes after the results.", "values": {"r²SCAN_gap_without_the_coupling_eV": 0.14, "r²SCAN_gap_with_the_coupling_eV": 0.14, "valence_top_at": "near k = (0.98, 0.3, 0)", "conduction_bottom_at": "near k = (0.42, 0, 0.17)", "valence_spin_splitting_meV": 0, "valence_spin_splitting_coefficient_α_eV_Å": 0, "conduction_spin_splitting_meV": 0, "conduction_spin_splitting_coefficient_α_eV_Å": 0}, "structure": {"cell": {"a": 14.227, "b": 5.846, "c": 7.311, "beta": 126.14}, "sites": [["Au", "8f", 0.1619, -0.0084, 0.3119], ["Se", "4e", 0, 0.2272, 0.25], ["Se", "8f", 0.1514, 0.2904, 0.052]], "relaxed_in": "r²SCAN+rVV10", "starting_structure": "a calculated one from the Alexandria database"}, "ground_state": {"method": "r²SCAN+rVV10", "program": "dft", "energy_above_hull_meV_per_atom": 91, "magnetic_order": "none"}, "notes_on_the_results": {"notes": ["Without the coupling, neither edge is a threefold level that lies clear of the other bands, so no split-off energy is given.", "The remaining notes are on the crystal's structure and ground state.", "The crystal's relaxation moved far from the starting structure.", "In r²SCAN+rVV10, a gap as narrow as this crystal's is often half the real one, or less."]}, "run_times": {"this_property": ["r²SCAN single point, 2 runs (10 atoms): 12 s (48 k-points) and 28 s (180 k-points) on 4 vCPUs (AMD EPYC).", "r²SCAN single point with band energies, 2 runs (10 atoms, 120 k-points): 10 s (bands at 58 k-points) and 15 s (bands at 155 k-points) on 16 vCPUs (AMD EPYC).", "r²SCAN single point with band energies (10 atoms, 120 k-points, bands at 15 k-points): 17 s on 4 vCPUs (AMD EPYC).", "r²SCAN+SOC single point with band energies (10 atoms, 72 k-points, with a search for the band edges over many further k-points): 22 s on 16 vCPUs (AMD EPYC).", "Together these used 16 vCPU-minutes."]}}